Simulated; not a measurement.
{"material": "amorphous SiO₂/largely crystalline HfO₂ with an oxide layer of 75% Tm and 25% C", "family": "dipole layers between amorphous silica and largely crystalline hafnia", "design": {"dopant": "Tm", "codopant": "C", "share": 25}, "added_cations_1e14_per_cm2": {"C": 1.81, "Tm": 5.44}, "method": "Learned potentials made this structure. NEP89 quenched the two films, and PET-MAD relaxed them, and then, with every mass set to 25 u, melted the middle of the stack at 5000 K, held it at 3200 K for 4.5 ps, cooled it to 1400 K in 9 ps and then to 100 K, and relaxed it. r²SCAN in our DFT code at 500 eV (PAW, Γ point, dipole correction) then relaxed it for up to 12 steps, towards 0.12 eV/Å. Atoms tagged 0 stayed where the potentials put them, and those tagged 2 moved as one body. The undoped stacks' and crystalline oxides' values were calculated beforehand in our DFT code, with the same PAW files. A threshold shift is the vacuum step of a blank, which is the same stack with a layer of HfO₂, less this stack's. The learned potential is poor for open 4f shells, so it melted Lu in place of Tm, and only the DFT relaxation tells the two apart. There Tm is trivalent, with its 4f electrons held in the core, so their levels are left out of the gap. In trials with C alone, no chain of bonds joined the silica to the hafnia in 12 of 16 cells. The shift of such a cell is that of two separate faces with the oxide between them, and not of a bonded gate stack. About half of the carbon was free CO₂.", "check_against_measurements": "This method missed its check: for six elements, differences between mean shifts were 0.32 V off, where 0.25 was allowed and predicting no change gives 0.44. That supports a large change's direction, and not its size. The other quantities are unchecked. No measured shift was compared for C. No measured shift was compared for Tm.", "limits": "There is no silicon channel, gate metal or fixed charge, and the layer was put at the interface by hand. The potentials have no explicit long-range electrostatics. PET-MAD's energies favour large dipoles more than r²SCAN's do, so it probably exaggerates differences between layers. The slab's free faces can set its gap. The melt's height is fixed by an assumed volume for each oxide, which the added thickness mostly repeats.", "note": "This is one small glass. Its step scatters from glass to glass by 0.6 to 1.2 V, depending on the layer, so only the mean of many is a prediction. A state's shares are as our DFT code divides it among the atoms, and another division would give other shares.", "caution": "Some of these results are doubtful; see the notes after them.", "zero_of_the_shifts": "The blank only adds HfO₂ to HfO₂, which should shift nothing, yet its vacuum step lies 0.26 ± 0.05 V from that of the stack with no layer, for an unknown cause. So the zero of these shifts is unsure by about that much, and those from the blank were mostly more negative than the measured ones.", "threshold_shift_of_all_cells_V": {"mean": -0.318, "standard_error": 0.092, "cells": 124, "mean_from_the_stack_with_no_layer": -0.047}, "r2SCAN": {"vacuum_step_hafnia_less_silica_eV": -1.831, "slab_gap_eV": 3.843, "highest_filled_state_shares": {"Si": 0.0, "O": 0.95, "Hf": 0.01, "Tm": 0.02, "C": 0.03}, "lowest_empty_state_shares": {"Si": 0.0, "O": 0.39, "Hf": 0.61, "Tm": 0.0, "C": 0.0}, "threshold_shift_V": 0.204, "largest_force_left_eV_per_angstrom": 0.286, "dopants": {"C": {"effective_coordination_number": 2.8, "oxygen_bond_angstrom": 1.279, "share_of_its_oxygens_on_Si": 0.0, "share_of_its_oxygens_on_Hf": 0.5}, "Tm": {"effective_coordination_number": 5.11, "oxygen_bond_angstrom": 2.2, "share_of_its_oxygens_on_Si": 0.28, "share_of_its_oxygens_on_Hf": 0.72}}, "Si_O_Si_bridges": 42, "oxygens_on_one_Si": 12, "O_O_bonds": 0}, "structure_from_the_learned_potentials": {"cell_angstrom": [10.5, 10.5, 30.0], "elements": "Si Si O O Si O O Si O Si Si Si O O O O Si Si O O O O Si O O O O O Si O Si O O O O O Si O Si O Si O O O O O O O O O Si O Si Si Si Si O Si O O O O O Si Si O O O O O O Si O O O O O O Hf O O O O O Hf O O Hf O Hf O O Hf O O O Hf Hf O Hf Hf O O Hf O O O O Hf Hf O Hf Hf Hf O O O O Hf O O O O O O O Hf O Hf Hf O O Hf O O O O Hf Hf Hf O Hf O O Tm Tm O O C O Tm O O O Tm O O O C O O O Tm Tm O", "tags": "100111101110010111010010101001011010100111000111111010001110000100111010112212212112222221111121121222211212222121211112221111112122212121211122111111111111111111111", "positions_angstrom": [[6.811, 5.911, 12.309], [10.06, 7.42, 6.584], [2.42, 7.739, 7.723], [2.95, 0.673, 10.731], [8.969, 0.351, 13.784], [0.569, 3.648, 9.576], [6.54, 5.503, 10.717], [6.4, 3.985, 7.131], [5.563, 10.417, 10.897], [4.403, 9.39, 16.757], [8.642, 2.165, 11.552], [7.18, 6.887, 6.278], [9.618, 8.591, 7.636], [5.969, 1.789, 14.672], [2.889, 2.609, 8.647], [9.85, 9.874, 12.833], [0.595, 3.677, 11.183], [7.679, 4.714, 9.869], [6.654, 5.325, 6.188], [0.053, 5.128, 11.845], [2.307, 5.9, 5.927], [6.117, 7.909, 5.548], [3.402, 4.354, 11.806], [0.992, 3.598, 7.121], [4.08, 4.305, 10.314], [8.722, 7.001, 5.718], [10.196, 7.72, 11.057], [6.251, 1.048, 8.695], [8.091, 9.01, 8.001], [2.859, 5.802, 12.328], [3.432, 8.661, 8.573], [3.738, 8.563, 10.191], [2.956, 9.776, 16.297], [0.709, 1.144, 8.568], [8.032, 3.472, 10.854], [4.889, 4.062, 7.7], [9.498, 6.309, 11.249], [2.571, 5.163, 8.401], [4.986, 8.916, 6.172], [0.843, 9.843, 10.667], [1.751, 0.245, 9.659], [3.835, 9.538, 12.648], [0.806, 8.001, 5.68], [0.138, 6.085, 7.345], [6.625, 2.439, 6.55], [7.617, 10.154, 14.34], [8.028, 0.967, 10.7], [8.321, 6.563, 12.316], [8.413, 1.726, 13.095], [8.97, 5.706, 9.853], [4.011, 9.97, 11.144], [2.778, 10.134, 8.566], [0.373, 8.908, 11.947], [1.266, 2.675, 8.456], [3.678, 4.028, 8.767], [6.469, 0.862, 7.07], [4.372, 3.698, 12.901], [6.552, 0.437, 15.285], [7.031, 4.588, 13.229], [7.447, 4.266, 8.33], [7.717, 10.283, 7.014], [4.834, 8.659, 7.779], [3.55, 8.438, 5.486], [6.825, 0.204, 9.965], [1.484, 5.181, 7.176], [7.299, 7.582, 7.764], [5.45, 9.846, 15.627], [7.631, 9.378, 9.49], [10.245, 2.372, 11.588], [5.354, 0.035, 6.145], [2.063, 3.437, 11.736], [2.321, 7.546, 6.108], [2.507, 0.863, 20.937], [9.804, 0.737, 15.15], [3.596, 4.339, 24.463], [6.042, 7.833, 24.511], [7.592, 0.89, 20.78], [6.362, 6.081, 22.699], [7.478, 0.834, 22.978], [4.987, 0.693, 20.452], [3.641, 6.078, 22.502], [0.524, 8.272, 17.193], [2.118, 9.647, 19.038], [8.895, 9.581, 22.502], [7.479, 4.332, 22.985], [8.849, 7.834, 24.459], [3.595, 0.834, 24.454], [2.23, 7.83, 22.98], [6.037, 0.829, 24.504], [9.087, 1.878, 16.825], [5.119, 4.361, 20.656], [0.125, 5.855, 19.294], [8.765, 9.556, 20.415], [5.656, 6.827, 12.883], [8.843, 0.836, 24.455], [2.668, 2.426, 18.876], [1.163, 7.701, 18.929], [10.143, 6.081, 24.088], [0.205, 2.88, 19.596], [2.23, 4.333, 22.985], [4.895, 9.579, 24.082], [6.36, 2.584, 22.696], [1.115, 9.582, 22.7], [5.708, 3.686, 14.291], [1.846, 3.941, 14.57], [6.041, 4.328, 24.514], [2.449, 7.741, 20.812], [8.889, 2.587, 22.502], [4.892, 6.08, 24.09], [2.227, 0.833, 22.983], [3.64, 2.589, 22.504], [8.969, 6.257, 20.309], [7.482, 7.831, 22.984], [4.002, 2.605, 20.361], [1.111, 6.081, 22.693], [10.1, 8.13, 20.14], [5.069, 5.797, 18.538], [7.672, 7.825, 20.892], [9.033, 2.426, 20.436], [8.847, 4.339, 24.46], [3.643, 9.579, 22.498], [1.11, 2.582, 22.693], [0.065, 0.791, 17.648], [4.907, 7.906, 20.239], [2.552, 4.404, 20.695], [10.129, 0.589, 20.463], [1.265, 1.05, 19.319], [5.398, 2.557, 18.77], [10.142, 9.581, 24.089], [3.859, 6.032, 20.309], [0.792, 7.829, 24.51], [0.786, 0.833, 24.512], [4.892, 2.582, 24.089], [8.088, 4.306, 20.717], [0.79, 4.329, 24.51], [8.072, 2.35, 18.625], [3.599, 7.832, 24.453], [3.704, 9.555, 20.35], [10.141, 2.582, 24.087], [3.86, 5.943, 16.686], [5.199, 4.773, 15.852], [6.396, 0.827, 18.937], [6.366, 9.58, 22.691], [8.889, 6.084, 22.502], [3.762, 7.576, 13.207], [1.453, 4.297, 18.648], [8.513, 3.572, 15.633], [4.906, 9.944, 18.25], [2.092, 3.407, 15.7], [7.561, 9.573, 18.821], [0.947, 9.999, 16.173], [1.984, 2.216, 15.978], [10.213, 3.765, 16.952], [7.28, 0.896, 16.713], [1.249, 5.905, 13.91], [2.919, 6.698, 15.051], [4.762, 7.799, 16.949], [1.29, 8.095, 13.028], [9.583, 4.28, 15.903], [9.988, 5.26, 15.258], [2.629, 6.259, 18.514], [7.735, 6.174, 18.774], [6.274, 7.756, 18.666], [6.529, 4.339, 19.042], [2.482, 4.301, 16.675]]}, "structure_after_r2SCAN": {"cell_angstrom": [10.5, 10.5, 30.0], "elements": "Si Si O O Si O O Si O Si Si Si O O O O Si Si O O O O Si O O O O O Si O Si O O O O O Si O Si O Si O O O O O O O O O Si O Si Si Si Si O Si O O O O O Si Si O O O O O O Si O O O O O O Hf O O O O O Hf O O Hf O Hf O O Hf O O O Hf Hf O Hf Hf O O Hf O O O O Hf Hf O Hf Hf Hf O O O O Hf O O O O O O O Hf O Hf Hf O O Hf O O O O Hf Hf Hf O Hf O O Tm Tm O O C O Tm O O O Tm O O O C O O O Tm Tm O", "tags": "100111101110010111010010101001011010100111000111111010001110000100111010112212212112222221111121121222211212222121211112221111112122212121211122111111111111111111111", "positions_angstrom": [[6.896, 5.96, 12.25], [10.06, 7.42, 6.584], [2.42, 7.739, 7.723], [2.952, 0.667, 10.724], [8.599, 0.162, 13.375], [0.546, 3.596, 9.596], [6.6, 5.588, 10.658], [6.4, 3.985, 7.131], [5.578, 10.425, 10.915], [4.192, 8.929, 16.331], [8.626, 2.19, 11.445], [7.18, 6.887, 6.278], [9.618, 8.591, 7.636], [5.635, 1.524, 14.305], [2.889, 2.609, 8.647], [9.405, 9.776, 12.309], [0.626, 3.595, 11.201], [7.721, 4.772, 9.824], [6.654, 5.325, 6.188], [0.042, 5.034, 11.833], [2.307, 5.9, 5.927], [6.117, 7.909, 5.548], [3.397, 4.42, 11.779], [0.992, 3.598, 7.121], [4.113, 4.336, 10.299], [8.722, 7.001, 5.718], [10.511, 7.554, 11.039], [6.251, 1.048, 8.695], [8.091, 9.01, 8.001], [2.759, 5.864, 12.228], [3.432, 8.661, 8.573], [3.759, 8.56, 10.176], [2.727, 9.205, 15.843], [0.709, 1.144, 8.568], [8.092, 3.546, 10.811], [4.889, 4.062, 7.7], [9.593, 6.262, 11.176], [2.571, 5.163, 8.401], [4.986, 8.916, 6.172], [0.842, 9.843, 10.634], [1.756, 0.251, 9.646], [3.774, 9.465, 12.603], [0.806, 8.001, 5.68], [0.138, 6.085, 7.345], [6.625, 2.439, 6.55], [7.23, 9.934, 13.79], [8.074, 1.038, 10.498], [8.417, 6.623, 12.22], [8.161, 1.681, 12.912], [9.039, 5.731, 9.772], [4.012, 9.958, 11.127], [2.778, 10.134, 8.566], [0.245, 8.944, 11.864], [1.266, 2.675, 8.456], [3.678, 4.028, 8.767], [6.469, 0.862, 7.07], [4.404, 3.904, 12.927], [6.208, 0.138, 14.838], [7.095, 4.627, 13.133], [7.447, 4.266, 8.33], [7.717, 10.283, 7.014], [4.834, 8.659, 7.779], [3.55, 8.438, 5.486], [6.826, 0.196, 9.946], [1.484, 5.181, 7.176], [7.299, 7.582, 7.764], [5.162, 9.476, 15.167], [7.624, 9.356, 9.494], [10.229, 2.332, 11.652], [5.354, 0.035, 6.145], [2.13, 3.4, 11.66], [2.321, 7.546, 6.108], [2.217, 0.365, 20.403], [9.497, 0.354, 14.717], [3.316, 3.851, 23.934], [5.762, 7.345, 23.981], [7.337, 0.418, 20.281], [6.081, 5.593, 22.169], [7.198, 0.345, 22.449], [4.724, 0.241, 19.988], [3.36, 5.59, 21.973], [0.435, 7.593, 16.467], [1.848, 9.118, 18.516], [8.615, 9.093, 21.972], [7.199, 3.844, 22.455], [8.569, 7.346, 23.93], [3.315, 0.346, 23.924], [1.95, 7.342, 22.451], [5.756, 0.341, 23.974], [8.885, 1.375, 16.42], [4.85, 3.858, 20.122], [-0.079, 5.36, 18.801], [8.518, 9.091, 19.892], [5.758, 6.898, 12.829], [8.563, 0.347, 23.926], [2.4, 1.914, 18.339], [0.925, 7.213, 18.325], [9.863, 5.593, 23.558], [-0.077, 2.363, 18.987], [1.95, 3.844, 22.455], [4.615, 9.091, 23.553], [6.08, 2.095, 22.167], [0.835, 9.094, 22.171], [5.885, 3.485, 14.145], [1.446, 3.769, 14.202], [5.76, 3.84, 23.985], [2.155, 7.247, 20.293], [8.609, 2.098, 21.973], [4.612, 5.592, 23.561], [1.946, 0.345, 22.454], [3.36, 2.101, 21.975], [8.739, 5.768, 19.76], [7.201, 7.343, 22.455], [3.728, 2.127, 19.835], [0.831, 5.593, 22.164], [9.801, 7.678, 19.424], [4.87, 5.433, 18.184], [7.418, 7.338, 20.341], [8.784, 1.948, 19.92], [8.567, 3.851, 23.931], [3.363, 9.091, 21.969], [0.83, 2.094, 22.164], [-0.148, 0.188, 17.084], [4.638, 7.462, 19.805], [2.272, 3.91, 20.173], [9.872, 0.106, 19.925], [1.0, 0.525, 18.746], [5.111, 2.076, 18.244], [9.862, 9.093, 23.56], [3.6, 5.574, 19.847], [0.511, 7.341, 23.981], [0.506, 0.345, 23.982], [4.612, 2.094, 23.56], [7.834, 3.829, 20.176], [0.51, 3.841, 23.981], [7.788, 1.872, 18.156], [3.319, 7.344, 23.923], [3.432, 9.089, 19.836], [9.861, 2.094, 23.558], [3.765, 5.487, 16.363], [5.306, 4.334, 15.824], [6.124, 0.378, 18.463], [6.086, 9.092, 22.161], [8.609, 5.595, 21.972], [3.844, 7.503, 13.222], [1.226, 3.792, 18.119], [8.108, 3.205, 15.375], [4.619, 9.502, 17.818], [1.883, 3.076, 15.188], [7.319, 9.15, 18.306], [0.746, 9.385, 15.397], [1.834, 1.869, 15.331], [9.996, 3.249, 16.435], [7.016, 0.476, 16.241], [1.028, 5.809, 13.865], [2.807, 6.37, 14.843], [4.675, 7.37, 16.498], [0.933, 8.445, 13.291], [9.234, 3.881, 15.545], [9.57, 4.919, 14.97], [2.424, 5.772, 18.026], [7.545, 5.689, 18.223], [6.101, 7.304, 18.276], [6.276, 3.86, 18.438], [2.394, 3.872, 16.199]]}, "notes_on_the_results": {"known_limit": "Where our DFT code holds a lanthanide's 4f shell in the core, it uses pslibrary's PAW files with an added f projector. That projector was set by agreement with VASP, so a repeat in VASP isn't wholly independent. "}, "run_times": ["melt and quench of 2 cells with the learned potential PET-MAD, 64 runs (165 atoms): 2,733 to 6,020 s each on 4 vCPUs (AMD EPYC).", "r²SCAN relaxation in our DFT code, 126 runs (165 atoms): 150 to 1,183 s each on 16 vCPUs (AMD EPYC, Intel Xeon).", "HSE06 single point in our DFT code, 4 runs (165 atoms): 540 to 1,807 s each on 16 vCPUs (AMD EPYC, Intel Xeon)."]}